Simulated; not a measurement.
{"formula": "ZnW2O6", "space_group": "Cc", "property": "band gap", "method": {"name": "HSE06, without phonons or spin–orbit coupling", "program": "dft", "known_error": "In our one test on a magnet of a 4d or 5d metal HSE06's gap was about 2 eV wider than the measured one, and in 44 magnetic insulators of 3d metals it missed by 0.7 eV on average."}, "notes": ["Those differ slightly, which adds to the error of any difference between the runs, and can by itself fail a check.", "The least direct gap is taken within one spin.", "Spin–orbit coupling, which is left out, may change this gap.", "An atomic sphere holds only a third to three quarters of a 4d or 5d ion's spin.", "Coordinates of k are in the reciprocal axes of the conventional cell.", "The remaining notes are on the crystal's structure and ground state.", "The gap in r²SCAN+U may be too narrow, but a U on Mo or W can also open a gap in a crystal that is really a metal.", "The magnetic orders were compared without spin–orbit coupling, which is strong on W, and can change which is lowest.", "r²SCAN+U can choose the wrong magnetic order, or give one to a crystal that really has none.", "A U can give moments to a compound with one d electron that really has none, as it does the metal SrVO₃, and VO₂, whose ions really pair.", "With a U, an order of the d orbitals can distort a crystal far more than it really does."], "caution": "Some of these results are doubtful; see the notes after them.", "structure": {"cell": {"a": 10.15, "b": 11.252, "c": 8.978, "beta": 123.74}, "sites": [["Zn", "4a", 0, 0.1228, 0], ["Zn", "4a", 0.0006, 0.3758, 0.501], ["W", "4a", 0.1022, 0.1296, 0.7409], ["W", "4a", 0.11, 0.3798, 0.2476], ["W", "4a", 0.3559, 0.1254, 0.2555], ["W", "4a", 0.3664, 0.3739, 0.7591], ["O", "4a", 0.0054, 0.4878, 0.3122], ["O", "4a", 0.0061, 0.2376, 0.8207], ["O", "4a", 0.1792, 0.2632, 0.6792], ["O", "4a", 0.1815, 0.2425, 0.1854], ["O", "4a", 0.1845, 0.4886, 0.6801], ["O", "4a", 0.1858, 0.005, 0.1901], ["O", "4a", 0.3085, 0.3733, 0.4961], ["O", "4a", 0.3125, 0.124, 0.0122], ["O", "4a", 0.42, 0.3743, 0.0023], ["O", "4a", 0.4261, 0.1222, 0.4923], ["O", "4a", 0.4917, 0.2391, 0.8108], ["O", "4a", 0.4958, 0.491, 0.3177]], "relaxed_in": "r²SCAN+U (U = 3 eV on W)", "starting_structure": "a calculated one from the Alexandria database"}, "values": {"band_gap_eV": 0.51, "gap_type": "between opposite spins", "valence_top_at": "zone-boundary point k = (0, 1, 0)", "conduction_bottom_at": "Γ", "least_direct_gap_eV": 0.69, "least_direct_gap_at": "Γ", "band_gap_with_spin_orbit_eV": null, "sizes_of_the_largest_moments_within_atomic_spheres_μB": {"W": 0.4}}, "ground_state": {"method": "r²SCAN+U", "program": "dft", "energy_above_hull_meV_per_atom": 105, "band_gap_eV": 0.73, "band_gap_with_spin_orbit_eV": 0.68, "magnetic_order": "ferrimagnetic"}, "notes_on_the_results": {"notes": ["The valence top is in the minority spin, and the conduction bottom in the other.", "HSE06 can hold up moments and open a false gap in a compound of a 4d or 5d metal that is really a metal, as many ruthenates and molybdates are.", "HSE06 with spin–orbit coupling isn't set up here for magnets. The change that the coupling makes in r²SCAN+U would leave a gap of 0.46 eV, but what it does to this partly filled shell there needn't hold in HSE06.", "The remaining notes are on the crystal's structure and ground state.", "The crystal's relaxation began in space group Pmn2_1 with 18 atoms in the primitive cell, and didn't keep that symmetry.", "One compound that might be among its lowest competing phases, W₈O₂₁ (from the Materials Project, space group Pbam, with 116 atoms in its primitive cell), went uncalculated, so the energy above the hull may be too low."]}, "run_times": {"this_property": ["HSE06 single point with band energies (36 atoms, 16 k-points, bands at 2 k-points, spin-polarised): 3.0 min on 16 vCPUs (AMD EPYC).", "PBEsol+U single point, 2 runs (36 atoms, 9 k-points, spin-polarised): 21 to 24 s each on 4 vCPUs (AMD EPYC).", "PBEsol+U search for the lowest filling of the orbitals (36 atoms, 9 k-points, spin-polarised, light settings): 3.7 min on 4 vCPUs (AMD EPYC).", "HSE06 single point with band energies (36 atoms, 16 k-points, bands at 2 k-points, spin-polarised): 6.7 min on 16 vCPUs (AMD EPYC).", "Together these used 2.9 vCPU-hours."]}}